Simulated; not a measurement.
{"formula": "Ba4SrO5", "space_group": "I4/m", "property": "relaxed structure and formation energy", "method": {"name": "r²SCAN", "program": "dft", "known_error": "On oxides and halides in our tests, it missed measured formation enthalpies by 0.07 eV per atom and volumes by 1% on average. Its competing phases and elements may have used any of our builds. Put on one zero, their energies agreed within 0.13 meV per atom in nine of ten, but about one magnetic run in fifty ended in another state."}, "notes": ["A learned potential took the relaxation's first steps, and DFT finished it. No distortion of lower symmetry was looked for, except any that an order of spins or orbitals brings, so the crystal may be unstable against one.", "The hull is built from a list of measured and predicted phases of these elements, in the same method. Most of those were relaxed by a learned potential and then loosely by DFT, which in a few left the potential's cell as it was.", "A label such as O1 counts that element's sites, in the structure's order.", "The formation energy is relative to bcc Ba, fcc Sr (ferromagnetic in r²SCAN, unlike the real metal; the moments lower that metal by about 8 meV per Sr atom) and O₂ molecules.", "Our list of phases has no other structure of this formula, so none was compared.", "The gap in r²SCAN is typically 20 to 30% too narrow, by our tests."], "structure": {"cell": {"a": 8.648, "c": 5.472}, "sites": [["Ba", "8h", 0.2024, 0.3985, 0], ["Sr", "2a", 0, 0, 0], ["O", "2b", 0, 0, 0.5], ["O", "8h", 0.0953, 0.7137, 0]], "relaxed_in": "r²SCAN", "before_relaxation": {"source": "a calculated one from the Alexandria database", "space_group": "I4/m", "cell": {"a": 8.769, "c": 5.516}, "sites": [["Ba", "8h", 0.2031, 0.3985, 0], ["Sr", "2a", 0, 0, 0], ["O", "2b", 0, 0, 0.5], ["O", "8h", 0.0959, 0.7138, 0]]}}, "values": {"formation_energy_eV_per_atom": -2.788, "energy_above_hull_meV_per_atom": 15, "cohesive_energy_eV_per_atom": 5.2, "band_gap_eV": 2.53, "gap_is_direct": true, "least_direct_gap_eV": 2.53, "density_g_per_cm3": 5.82, "volume_Å3_per_atom": 20.46, "magnetic_order": "none", "dimensions_of_bonding": 3, "is_polar": false, "nearest_neighbours_Å": {"Sr–O": 2.61, "Ba–O": 2.72}, "neighbours": {"Ba": "6 O at 2.72 to 2.88 Å [BaO₆ octahedron, angles 85 to 93°]", "Sr": "6 O (4 at 2.61 and 2 at 2.74 Å) [SrO₆ octahedron]", "O1": "4 Ba at 2.72 Å and 2 Sr at 2.74 Å", "O2": "1 Sr at 2.61 Å and 5 Ba at 2.72 to 2.88 Å"}, "shortest_distances_of_other_pairs_Å": {"Ba–Ba": 3.84, "Ba–Sr": 3.86}, "lowest_mixture_of_other_formulas": [{"formula": "BaO", "space_group": "Fm-3m", "share_of_atoms": 0.8, "formation_energy_eV_per_atom": -2.759, "structure_is_from": "the Materials Project"}, {"formula": "SrO", "space_group": "Fm-3m", "share_of_atoms": 0.2, "formation_energy_eV_per_atom": -2.976, "structure_is_from": "the Materials Project"}], "energy_above_that_mixture_meV_per_atom": 15}, "notes_on_the_results": {"notes": ["Through its 6 O, Ba shares edges with 9 Ba and 3 Sr, and corners with 5 Ba (Ba–O–Ba 175 to 180°) and 1 Sr. Through its 6 O, Sr shares edges with 12 Ba, and corners with 4 Ba and 2 Sr (Sr–O–Sr 180°).", "The relaxed crystal is itself among the listed phases, one from Alexandria.", "No moments survive from a start with parallel spins.", "The band gap is direct, at the zone-boundary point k = (1, 0, 0). Here k is in the reciprocal axes of the conventional cell."]}, "run_times": {"relaxation_and_ground_state": ["The learned potential PET-MAD, first guess at the structure, which DFT may not use (10 atoms): 13 s on 4 vCPUs (AMD EPYC).", "r²SCAN single point, 2 runs (10 atoms): 5 s (45 k-points, spin-polarised) and 8 s (180 k-points) on 4 vCPUs (AMD EPYC).", "r²SCAN relaxation (10 atoms, 45 k-points, 5 steps): 8 s on 4 vCPUs (AMD EPYC).", "r²SCAN single point with band energies, 2 runs (10 atoms, 45 k-points): 7 s (bands at 9 k-points) and 8 s (bands at 42 k-points) on 4 vCPUs (AMD EPYC).", "Together these used 3.3 vCPU-minutes."]}}